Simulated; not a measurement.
{"formula": "RbTlGa2Br8", "space_group": "R-3", "property": "effective masses", "method": {"name": "r²SCAN+rVV10 without spin–orbit coupling or phonons, as the bare bands' conductivity masses, averaged over each edge's carriers at 300 K", "program": "The DFT code and BoltzTraP2 26.3.1", "known_error": "In our tests against HSE06 with spin–orbit coupling, r²SCAN's mean masses were 8% off for the electrons of 12 semiconductors and 13% off for the holes of nine, which were mostly too light."}, "notes": ["A carrier's mass is the harmonic mean over directions.", "The distance to the next band is the least at one k-point, among the states within 0.1 eV of the edge.", "Spin–orbit coupling on its heavy atoms can change the masses markedly.", "Coordinates of k are in the reciprocal axes of the conventional cell.", "The remaining notes are on the crystal's structure and ground state.", "Without spin–orbit coupling, the gap in r²SCAN+rVV10 of a halide of Tl or Pb is typically about 10% too narrow.", "With spin–orbit coupling a gap in r²SCAN+rVV10 is usually too narrow, so it needn't be nearer the real one than the gap without."], "structure": {"cell": {"a": 7.022, "c": 28.745}, "sites": [["Rb", "3a", 0, 0, 0], ["Tl", "3b", 0, 0, 0.5], ["Ga", "6c", 0, 0, 0.2583], ["Br", "6c", 0, 0, 0.3392], ["Br", "18f", 0.0082, 0.3991, 0.5642]], "relaxed_in": "r²SCAN+rVV10", "starting_structure": "a calculated one from the Alexandria database"}, "values": {"electron_mass_mₑ": 0.51, "electron_masses_by_direction_mₑ": {"in the ab plane": 0.45, "along c": 0.7}, "electron_density_of_states_mass_mₑ": 0.5, "effective_density_of_conduction_states_at_300_K_per_cm3": 9e+18, "conduction_bottom_at": "zone-boundary point k = (0, 0, 1.5)", "distance_to_the_next_conduction_band_eV": 0.64, "hole_mass_mₑ": 2.1, "hole_masses_by_direction_mₑ": {"in the ab plane": 1.6, "along c": 5.3}, "hole_density_of_states_mass_mₑ": 6.1, "effective_density_of_valence_states_at_300_K_per_cm3": 3.8e+20, "valence_top_at": "near k = (0.24, −0.1, 0.08)", "distance_to_the_next_valence_band_eV": 0.2}, "ground_state": {"method": "r²SCAN+rVV10", "program": "dft", "energy_above_hull_meV_per_atom": 13, "magnetic_order": "none"}, "run_times": {"this_property": ["r²SCAN+rVV10 single point with band energies, 5 runs (12 atoms, 25 k-points): from 4 s (bands at 35 k-points) to 27 s (bands at 320 k-points) on 16 vCPUs, summing to 83 s.", "r²SCAN+rVV10 single point with band energies (12 atoms, 25 k-points, bands at 1 k-point): 13 s on 4 vCPUs (Intel Xeon).", "BoltzTraP2, band interpolation and Boltzmann transport (12 atoms, 6 bands, 522 irreducible k-points): 5 s on 4 vCPUs (Intel Xeon).", "Together these used 23 vCPU-minutes."]}}